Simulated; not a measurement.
{"property": "binding energies and charge levels of a defect pair", "host": "silicon", "formula": "Si", "space_group": "Fd-3m", "defect": "As on a site of Si next to B on a site of Si", "symbol": "As_Si–B_Si", "method": "The defects' values and the gaps are calculated by DFT, and not measured. The main ones are the hybrid HSE06's, with r²SCAN's beside them where those were obtained. The program is the DFT code, a plane-wave PAW code, at 420 eV, with one mean-value k-point in each supercell. In every functional the cell is held at r²SCAN's lattice, and the host's sites and the distances between them are r²SCAN's. At each charge r²SCAN relaxed many starts in the small cell (sites, bonds made or broken, spins and random moves), and the best of those in the main cell. HSE06 then relaxed the best few at the charges that might be stable, with further starts where a carrier might settle on one atom. In the main cell the lowest states' energies add r²SCAN's change from that k-point to a 2×2×2 mesh. Charged cells have Kumagai and Oba's correction (Phys. Rev. B 89, 195205), by our own code, with the static permittivity. Band edges are the perfect crystal's in the same functional, a hybrid's from a coarse mesh plus r²SCAN's change to a fine one, and they aren't shifted to the measured gap. As a check of the size, r²SCAN's lowest structures were relaxed again in the large cell. There is no spin–orbit coupling, dispersion term or vibrational energy. Each run's spin is collinear and fixed. Open shells with no net spin were tried only on dangling bonds in a covalent crystal, or where some moments had turned over by themselves. Holes on separate anions were mostly tried only with parallel spins, so their net spin is undecided.", "known_error": "Against 60 measured levels of pairs, most of them in Si and none a deep one in an oxide, this method's HSE06 missed by 0.09 eV on average and by at most 0.42, so close levels or spins may be in the wrong order, and 14 of the 60 came out metastable or at or beyond a band's edge. Against 18 measured binding energies HSE06 missed by 0.21 eV on average and by at most 0.74, nearly always binding too strongly. Other functionals' values weren't checked against measurements. Levels in wide-gap oxides and nitrides are probably less sure, since they move with the share of exact exchange. The large cell moved about 95% of r²SCAN's levels and bindings by 0.09 eV or less, though it tends to move a layered host's further. Searching 61 defects again, with three times the random moves, found a lower state in HSE06 for 5 of them, by 0.2 to 0.5 eV, and at 7 of 183 stable charges.", "definitions": "The two parts are nearest neighbours of their kinds of site, and an interstitial lies beside its partner or on an atom beside it. A binding energy is the separate parts' energy less the pair's, so it's positive where they attract. At a fixed charge the parts share it in the cheapest way that their counted states allow, which may leave a hole (h⁺) or an electron (e⁻) to the crystal. At a given Fermi level each has its own stable charge, and electrons come and go at that level. A neutral defect is the lowest of its neutral state and its charged ones with their carriers given to the crystal, at the band's edge or self-trapped. Each charge has the lowest sites, shape and spin that were found for it, so a level may join states on unlike sites. Levels are thermodynamic. Stable charges, structures and unlabelled values are HSE06's. A level at or just beyond an edge is of a localised state, and may lie inside the real gap, above all where HSE06's is too narrow. Another functional's values are for the same charges, from its own valence band, and may lie outside its own gap. They're left out where no such state was obtained in it, or its lowest isn't counted. A state isn't counted if a carrier has over 30% of its weight spread on the far half of the atoms, so shallow, hydrogen-like levels are missing, and such a donor or acceptor shows as charged across the gap. Nor is one in which the host breaks down at an extreme charge, by joining its anions with more holes than the parts bring or by further atoms leaving their sites, though most that have a milder charge's shape do count, as do most pairs with v_O at +2. Such states weren't searched in full. A state's energy is its cell's less the perfect cell's, with its electrons exchanged at the valence band's top and no reservoir for its atoms. Its nearest atoms are in Å from its middle. An atom's moment is the spin in its share of the cell, which can be a neighbour's dangling bond's. A small v is a vacancy.", "notes_with_values_in_HSE06_unless_they_name_another_method": [], "band_gap_eV": {"HSE06": 1.14, "r2SCAN": 0.77}, "binding_energies": {"at_fixed_charge": [{"reaction": "As_Si(+1) + B_Si(-1) → As_Si–B_Si(0)", "binding_eV": {"HSE06": 0.36, "r2SCAN": 0.35, "r2SCAN_in_the_large_cell": 0.34}}], "by_fermi_level_in_HSE06": [{"fermi_level": "the valence band's top", "reaction": "As_Si(+1) + B_Si(-1) → As_Si–B_Si(0)", "binding_eV": {"HSE06": 0.36}}, {"fermi_level": "mid-gap", "reaction": "As_Si(+1) + B_Si(-1) → As_Si–B_Si(0)", "binding_eV": {"HSE06": 0.36}}, {"fermi_level": "the conduction band's bottom", "reaction": "As_Si(+1) + B_Si(-1) → As_Si–B_Si(0)", "binding_eV": {"HSE06": 0.36}}], "between_neutral_defects_in_HSE06": {"binding_eV": {"HSE06": 1.51}, "with_their_carriers_in_the_crystal": ["As_Si(+1)", "B_Si(-1)"]}, "further_apart_in_r2SCAN": {"charge": 0, "about": "Some pairings beyond nearest neighbours, on the nearest pair's kinds of site, each relaxed once at its spin, with no search. A negative energy means that it's bound more strongly.", "pairings": [{"sites_apart_Å": 3.85, "energy_above_the_nearest_pair_eV": {"r2SCAN": -0.01}}, {"sites_apart_Å": 4.52, "energy_above_the_nearest_pair_eV": {"r2SCAN": 0.05}}, {"sites_apart_Å": 5.45, "energy_above_the_nearest_pair_eV": {"r2SCAN": 0.09}}]}}, "stable_charges_in_HSE06": [0], "charge_transition_levels": [], "parts_alone": {"As_Si": {"stable_charges_in_HSE06": [1], "charge_transition_levels": []}, "B_Si": {"stable_charges_in_HSE06": [-1], "charge_transition_levels": []}}, "states": [{"method": "HSE06, with r²SCAN's change to the finer mesh in its energy", "charge": 0, "stable_for_fermi_levels_eV": [0.0, 1.14], "net_spin_μB": 0, "structure": "One As lies on a 4-fold site of Si, with 1 B at 2.17 Å and 3 Si at 2.44 Å. One B lies on a 4-fold site of Si, with 3 Si at 2.09 Å and 1 As at 2.17 Å. Those two atoms are 2.17 Å apart.", "energy_eV": {"HSE06": -3740.236}, "of_which_Kumagai_Oba_correction_eV": 0, "nearest_atoms": ["As 0.63 -0.63 0.63", "B -0.63 0.63 -0.63", "Si -1.82 1.82 0.60", "Si -1.82 -0.60 -1.82", "Si 0.61 1.82 -1.82", "Si 2.10 0.63 2.10", "Si 2.10 -2.10 -0.63", "Si -0.63 -2.10 2.10"]}], "search": {"charges_tried": [-2, -1, 0, 1, 2], "r2SCAN_relaxations_in_the_small_cell": 223, "r2SCAN_relaxations_in_the_main_cell": 5, "HSE06_relaxations": 1}, "host_crystal": {"lattice": "relaxed in r²SCAN", "primitive_cell_Å": ["0.0000 2.7221 -2.7221", "-2.7221 -2.7221 0.0000", "0.0000 2.7221 2.7221"], "atoms_Å": ["Si -2.0415 0.6805 -2.0416", "Si -0.6805 2.0416 2.0416"], "static_permittivity_in_r2SCAN_xx_yy_zz": [11.7, 11.7, 11.7], "supercells": {"small": {"atoms": 64, "nearest_image_Å": 10.9}, "main": {"atoms": 216, "nearest_image_Å": 16.3, "matrix": [[-3, -6, -3], [-3, 0, 3], [-3, 0, -3]], "k_point": [0.23, -0.23, -0.25]}, "large": {"atoms": 512, "nearest_image_Å": 21.8}}}, "run_times": ["search of many r²SCAN relaxations, four at a time, in the small cell, 9 runs (64 atoms): 269 to 1,316 s each on 16 vCPUs (AMD EPYC).", "r²SCAN relaxation, in the main cell, 9 runs: 70 to 251 s each on 8 vCPUs (AMD EPYC).", "HSE06 band edges, in the primitive cell (2 atoms): 7 s on 32 vCPUs (AMD EPYC).", "r²SCAN band edges, in the primitive cell, 2 runs (2 atoms): 6 to 14 s each on 32 vCPUs (AMD EPYC).", "HSE06 relaxation, in the main cell, 2 runs: 7 to 8 s each on one H100.", "r²SCAN single point, in the main cell on 2×2×2 k-points, 6 runs: 87 to 119 s each on 16 vCPUs (AMD EPYC).", "r²SCAN single point, in the main cell: 65 s on 8 vCPUs (AMD EPYC).", "r²SCAN relaxation, in the large cell: 113 s on 32 vCPUs (AMD EPYC).", "r²SCAN relaxation, in the large cell: 9 s on one H100."]}